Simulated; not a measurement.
{"formula": "TiPd3Zn", "space_group": "C2/c", "property": "plasma frequency and Fermi velocity", "method": {"name": "r²SCAN", "program": "The DFT code and BoltzTraP2 26.3.1", "known_error": "In our tests on 28 metals, its plasma frequencies missed the measured ones by 13% in the median and were mostly too high, most of all in the magnets Fe and FeSn, at 1.7 and 2.6 times the measured."}, "notes": ["BoltzTraP2 interpolated the bands from 1106 irreducible k-points. The sums over the Fermi surface are at 300 K, without spin–orbit coupling. The plasma frequency is Drude's, unscreened. All electrons are taken to have one mean free path λ, which isn't calculated. Correlations that make electrons heavier are left out."], "structure": {"cell": {"a": 4.577, "b": 14.386, "c": 4.569, "beta": 103.05}, "sites": [["Ti", "4e", 0, 0.1461, 0.25], ["Pd", "4e", 0, 0.5565, 0.25], ["Pd", "4e", 0, 0.7494, 0.25], ["Pd", "4e", 0, 0.9435, 0.25], ["Zn", "4e", 0, 0.354, 0.25]], "relaxed_in": "r²SCAN", "starting_structure": "a calculated one from the Alexandria database"}, "values": {"plasma_frequency_eV": 3.22, "rms_fermi_velocity_1e5_m_per_s": 3.61, "resistivity_times_mean_free_path_1e-16_ohm_m2": 18.5, "lowest_plasma_frequency_eV": 2.5, "highest_plasma_frequency_eV": 3.91, "resistivity_times_mean_free_path_along_best_axis_1e-16_ohm_m2": 13.2, "resistivity_times_mean_free_path_along_worst_axis_1e-16_ohm_m2": 25.4}, "ground_state": {"method": "r²SCAN", "program": "dft", "energy_above_hull_meV_per_atom": 47, "magnetic_order": "none"}, "notes_on_the_results": {"notes": ["The plasma frequency is 3.91 eV at 2° from [10−1], 3.10 at 2° from [101] and 2.50 along b, with a root mean square of 3.22. On their own k-mesh, these sums have 0.45 states per eV and atom at the Fermi level.", "The resistivity times λ is 13.2 × 10⁻¹⁶ Ω m² at 4° from [10−1], 21.4 at 4° from [101] and 25.4 along b, with a harmonic mean of 18.5."]}, "run_times": {"this_property": ["r²SCAN single point with band energies, 5 runs (10 atoms, 336 k-points): from 14 s (bands at 164 k-points) to 53 s (bands at 320 k-points) on 16 vCPUs (Intel Xeon), summing to 2.4 min.", "BoltzTraP2, band interpolation and Boltzmann transport, 3 runs (10 atoms, 6 bands): from 4 s (164 irreducible k-points) to 13 s (1,106 irreducible k-points) on 4 vCPUs (Intel Xeon), summing to 22 s.", "Together these used 40 vCPU-minutes."]}}